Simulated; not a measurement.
{"formula": "Cs2NaMnF6", "space_group": "I4/mmm", "property": "lattice thermal conductivity", "of": {"temperature_K": 300}, "method": {"name": "the phonons' Boltzmann equation with three-phonon, four-phonon and isotope scattering but none by spins, and wave-like tunnelling between branches, on forces from r²SCAN+U", "program": "The DFT code, phono3py 4.13 and FourPhonon 1.3, with our own scripts for the force constants", "known_error": "In our test of r²SCAN near 300 K on 7 crystals with such strongly damped phonons, it was typically a factor of 1.4 from the measured value, and mostly too low. None of those was a metal or a magnet, or held hydrogen."}, "notes": ["The crystal is taken as perfectly ordered, and any mixing of its elements on one kind of site, as in a solid solution, would usually lower the conductivity, and greatly if their masses differ widely.", "The conductivity is a mean over directions, for the perfect lattice as it is at 0 K, whether or not that survives to this temperature.", "The force constants were fitted to the forces in 82 randomly displaced supercells, with Born charges found by perturbation theory with PBEsol+U, on the crystal as relaxed in that, with a U of 3.9 eV on Mn.", "The forces are those of the ferromagnetic state that was calculated, at 0 K. Heat that the spins carry is left out, and so is their scattering of phonons. That scattering would lower the lattice's part, above all where the spins are disordered. In our test at 300 K, MnF₂, MnO and MnTe, and NiO and Fe₂O₃ with a U, came out at 0.7 to 1.4 times their measured conductivities, but Cr₂O₃ at 3.4 times.", "The strongest bonds set the cubic forces' share, which says little of a loosely held atom.", "The carriers' medians are weighted by the heat that each mode carries, and that of the free path needn't be the product of the other two. These medians follow whichever modes still carry the heat, so more scattering can raise them.", "Branches are counted from the lowest at each wavevector.", "The phonons' mesh has 810 wavevectors, and a listed mode's share of the heat is that of all its equivalent wavevectors together. The modes nearest Γ also stand for the longer waves that the mesh misses, so their shares, and those of the lowest frequencies, depend on the mesh. The four-phonon rates are sampled at random, so the lifetime and share of a mode that is scattered mostly that way can be far off.", "Tunnelling between branches is in the conductivity, and is left out of the shares of the heat and of the medians.", "An element's sites are numbered in the order in which the structure lists them.", "The heat capacity and the diffusivity too are the vibrations' alone.", "Wavevectors q are in the reciprocal axes of the conventional cell.", "The remaining notes are on the crystal's structure and ground state.", "In our tests on five chlorides and bromides, the gap in r²SCAN with a U was up to 1.5 eV too narrow. We have tested no fluoride, whose gap may be several eV too narrow.", "r²SCAN+U can choose the wrong magnetic order, or give one to a crystal that really has none.", "With a U, an order of the d orbitals can distort a crystal far more than it really does."], "caution": "Some of these results are doubtful; see the notes after them.", "values": {"conductivity_W_per_m_K": 1.5, "conductivity_by_axis_W_per_m_K": {"a": 1.4, "b": 1.4, "c": 1.7}, "isotopically_pure_conductivity_W_per_m_K": 1.5, "conductivity_in_100_nm_grains_W_per_m_K": 1.2, "conductivity_by_axis_within_one_100_nm_grain_W_per_m_K": {"a": 1.2, "b": 1.2, "c": 1.4}, "frequency_below_which_heat_is_carried_in_100_nm_grains_cm-1": {"50%": 44, "90%": 236}, "percent_of_heat_by_the_lowest_three_branches_in_100_nm_grains": 78, "lattice_thermal_diffusivity_mm2_per_s": 0.69, "isochoric_heat_capacity_MJ_per_m3_K": 2.24, "heat_carriers": {"median_free_path_nm": 18, "median_speed_km_per_s": 2.2, "median_lifetime_ps": 7.7, "percent_of_heat_capacity_that_carries_half_the_heat": 0.69}, "frequency_below_which_heat_is_carried_cm-1": {"50%": 40, "90%": 187}, "percent_of_heat_by_frequency_cm-1": {"0 to 50": 66, "50 to 100": 20, "100 to 150": 3, "150 to 200": 1, "200 to 250": 3, "250 to 300": 2, "over 300": 5}, "percent_of_heat_by_branch": {"1": 20, "2": 34, "3": 29, "4": 1, "5": 1, "6": 2, "7 to 30": 13}, "modes_that_carry_the_most_heat": [{"branch": 3, "at": "q = (1/9, 0, 1/5)", "equivalent_wavevectors": 8, "frequency_cm-1": 38, "speed_km_per_s": 3.7, "lifetime_ps": 16, "percent_of_heat": 6.7}, {"branch": 3, "at": "q = (1/9, 0, 0)", "equivalent_wavevectors": 4, "frequency_cm-1": 23, "speed_km_per_s": 3.8, "lifetime_ps": 21, "percent_of_heat": 4.5}, {"branch": 3, "at": "q = (1/9, 1/9, 1/5)", "equivalent_wavevectors": 8, "frequency_cm-1": 44, "speed_km_per_s": 3.5, "lifetime_ps": 11, "percent_of_heat": 3.6}, {"branch": 2, "at": "q = (1/9, 0, 0)", "equivalent_wavevectors": 4, "frequency_cm-1": 15, "speed_km_per_s": 2.4, "lifetime_ps": 38, "percent_of_heat": 3.3}, {"branch": 2, "at": "q = (1/9, 1/9, 1/5)", "equivalent_wavevectors": 8, "frequency_cm-1": 26, "speed_km_per_s": 2.3, "lifetime_ps": 21, "percent_of_heat": 2.9}, {"branch": 2, "at": "q = (2/9, 1/9, 0)", "equivalent_wavevectors": 8, "frequency_cm-1": 32, "speed_km_per_s": 2.2, "lifetime_ps": 22, "percent_of_heat": 2.4}, {"branch": 3, "at": "q = (0, 0, 1/5)", "equivalent_wavevectors": 2, "frequency_cm-1": 29, "speed_km_per_s": 3.7, "lifetime_ps": 17, "percent_of_heat": 2.3}, {"branch": 2, "at": "q = (2/9, 1/9, 1/5)", "equivalent_wavevectors": 16, "frequency_cm-1": 34, "speed_km_per_s": 2.1, "lifetime_ps": 11, "percent_of_heat": 2.1}], "heat_capacity_weighted_anharmonic_linewidth_percent_of_frequency": 5.7, "that_linewidth_without_four_phonon_scattering_percent": 3.8, "cubic_forces_at_classical_thermal_displacements_percent_of_harmonic": 25, "four_phonon_percent_of_heat_carrying_phonons_scattering": 15, "tunnelling_percent_of_conductivity": 13}, "structure": {"cell": {"a": 6.114, "c": 8.894}, "sites": [["Cs", "4d", 0, 0.5, 0.25], ["Na", "2a", 0, 0, 0], ["Mn", "2b", 0, 0, 0.5], ["F", "4e", 0, 0, 0.26], ["F", "8h", 0.2824, 0.2824, 0]], "relaxed_in": "r²SCAN+U (U = 1.7 eV on Mn)", "starting_structure": "a calculated one from the Materials Project"}, "ground_state": {"method": "r²SCAN+U", "program": "dft", "energy_above_hull_meV_per_atom": 0, "magnetic_order": "ferromagnetic", "kind_of_order_is_decided_in_this_method": false}, "notes_on_the_results": {"notes": ["The conductivity would be 18% higher without four-phonon scattering, and unchanged in the relaxation-time approximation.", "Our own correction for the longest sound waves, which phono3py's mesh samples poorly, gives 12% of the conductivity.", "The grains' walls are taken to scatter every phonon. The conductivity in grains includes 0.21 W/(m K) of tunnelling, which was calculated again with the walls' scattering added to the modes' widths. The values by axis within one grain include tunnelling.", "Tunnelling isn't calculated again for the mean values without four-phonon scattering and with one isotope of each element, but is held at 0.20 W/(m K).", "By the fitted force constants, the lowest optical mode at Γ is 81 cm⁻¹, moving the atoms mostly along c, with 100% of its kinetic energy on Cs; and the lowest mode of the waves that double the cell, at q = (1/2, 0, 1/2), is 53 cm⁻¹, moving the atoms mostly perpendicular to c, with 67% of its kinetic energy on Cs, 21% on F (15% on F2) and 12% on Mn. A mode can be low because its atoms are heavy, so these shares needn't show which atom is held most loosely.", "At 300 K its phonons are strongly damped. Heat then also shifts their frequencies, which is left out, and can change the value by a third or more.", "A separate calculation of its harmonic spectrum, by frozen waves, found no imaginary mode at its own wavevectors.", "The remaining notes are on the crystal's structure and ground state.", "The crystal's relaxation began in space group Fm-3m with 10 atoms in the primitive cell, and didn't keep that symmetry.", "The magnetic order is undecided, since the lowest states are too close to rank with confidence.", "The gap depends on the order: in r²SCAN+U and on the same k-points, another state, with opposed spins and no net moment, has a gap that is 0.15 eV wider."]}, "run_times": {"this_property": ["Drawing of randomly displaced supercells: 1 s on 4 vCPUs (AMD EPYC).", "r²SCAN+U single point, 86 runs (spin-polarised): from 10 s (30 atoms, 12 k-points) to 39 s (50 atoms, 2×2×2 k-mesh) on 16 vCPUs, summing to 28 min.", "PBEsol+U single point, 4 runs (10 atoms, spin-polarised): from 5 s (75 k-points) to 7 s (3×3×3 k-mesh, light settings) on 4 vCPUs (AMD EPYC), summing to 22 s.", "PBEsol+U search for the lowest filling of the orbitals, 2 runs (10 atoms, 16 k-points, spin-polarised, light settings): 2 to 3 s each on 4 vCPUs (AMD EPYC).", "PBEsol+U relaxation (10 atoms, 75 k-points, spin-polarised, 7 steps): 11 s on 4 vCPUs (AMD EPYC).", "PBEsol+U relaxation (10 atoms, 6×6×6 k-mesh, spin-polarised, 2 steps): 5 s on 16 vCPUs (AMD EPYC).", "PBEsol+U single point with band energies, 3 runs (10 atoms, 6×6×6 k-mesh, spin-polarised): from 14 s (bands at 17 k-points) to 23 s (bands at 60 k-points) on 4 vCPUs (AMD EPYC), summing to 51 s.", "PBEsol+U DFPT permittivity and Born charges with their ground state (10 atoms, 5×5×5 k-mesh, further k-points of its own for the field's response, spin-polarised): 16 s on 16 vCPUs (AMD EPYC).", "phono3py and FourPhonon, phonon Boltzmann transport with three-phonon scattering and randomly sampled four-phonon processes, after a fit of force constants to given forces (10 atoms, 810 three-phonon q-points): 2.4 min on 16 vCPUs (AMD EPYC).", "Together these used 8.2 vCPU-hours."]}}